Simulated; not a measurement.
{"formula": "Ca2YZrAs4", "space_group": "P2/m", "property": "orbital make-up of the electronic states", "method": {"name": "r²SCAN, with Löwdin's projections of the states", "program": "our DFT code", "known_error": "In our tests on 61 crystals, our DFT code and VASP agreed within 0.05 eV on a centre and 1 point on a share nine times in ten, but another choice of orbitals often changes a share by 10 to 60% of itself, and typically moves a centre by 0.1 eV, or by 0.3 for an early metal's d and 0.7 for a metal's p."}, "notes": ["Our DFT code projects the states on free atoms' orbitals, made orthogonal by Löwdin's method, and our own script averages over energy, so counts and shares are approximate.", "A shell's centre is the mean energy of the middle 80% of its filled states, over all its element's atoms, and its marks are the means around their 10% and 90% points. Its count includes its share of the bonds, so a formally empty shell has one too.", "Energies are from the Fermi level, and states are counted down to −17 eV. A shell may have gaps between its marks, so its centre is a mean and needn't be a level. Weight in a distant band can pull a mark far out, and the centre too.", "Densities of states are of both spins, and are converged to about 5%, except beside narrow peaks and in dips. Those at the Fermi level are averaged over about 0.1 eV, so beside a steep edge they take in its tail.", "The rest of the states lies in shells that aren't named, such as most elements' outer s, or in no orbital, as between the atoms. Most metals' empty p shells aren't projected on, so their neighbours' counts and shares take in part of that weight.", "The empty d shell of Ca is projected on for the shares, and not for the counts.", "The d shells of Ca and Y are wide enough to take in part of the neighbours' states, so their weight in the filled states and at the Fermi level can be too high."], "values": {"filled_shells": {"Y 4d": {"electrons_per_atom": 2.0, "centre_eV": null, "lower_mark_eV": null, "upper_mark_eV": -0.7}, "Zr 4d": {"electrons_per_atom": 2.7, "centre_eV": null, "lower_mark_eV": null, "upper_mark_eV": -1.0}, "As 4s": {"electrons_per_atom": 1.7, "centre_eV": -9.77, "lower_mark_eV": -10.3, "upper_mark_eV": -8.7}, "As 4p": {"electrons_per_atom": 4.2, "centre_eV": -1.63, "lower_mark_eV": -3.0, "upper_mark_eV": -0.4}}, "states_at_the_fermi_level_per_eV_per_atom": 0.33, "mean_states_per_eV_per_atom_in_ranges_from_the_fermi_level": {"−1.5 to 0 eV": 0.87, "−0.3 to 0 eV": 0.47, "0 to 0.3 eV": 0.25, "0 to 1.5 eV": 0.14}, "shares_at_the_fermi_level_percent": {"As 4p": 74, "Ca 3d": 12, "Zr 4d": 6, "Y 4d": 6, "As 4s": 1, "the rest": 2}, "states_at_the_fermi_level_per_eV_per_atom_of_its_element": {"Ca 3d": 0.15, "Y 4d": 0.15, "Zr 4d": 0.16, "As 4s": 0.003, "As 4p": 0.48}}, "structure": {"cell": {"a": 7.049, "b": 4.047, "c": 7.221, "beta": 108.73}, "sites": [["Ca", "1a", 0, 0, 0], ["Ca", "1e", 0.5, 0.5, 0], ["Y", "1f", 0, 0.5, 0.5], ["Zr", "1g", 0.5, 0, 0.5], ["As", "2m", 0.256, 0, 0.7332], ["As", "2n", 0.2679, 0.5, 0.2723]], "relaxed_in": "r²SCAN", "starting_structure": "a calculated one from the Alexandria database"}, "ground_state": {"method": "r²SCAN", "program": "our DFT code", "energy_above_hull_meV_per_atom": 58, "magnetic_order": "none"}, "notes_on_the_results": {"notes": ["Part of Y 4d lies far down, among the s bands, which pull its lower mark down to −9.2 eV, and can pull its centre too, which comes out at −2.36 eV, so neither is given as a value.", "Part of Zr 4d lies far down, among the s bands, which pull its lower mark down to −6.9 eV, and can pull its centre too, which comes out at −2.14 eV, so neither is given as a value.", "Within 1.5 eV of the Fermi level the density of states, per eV and atom and averaged over about 0.1 eV, is highest (1.15) at −1.10 eV. It stays above half of that from −2.18 to −0.23 eV, which reaches beyond those 1.5 eV. Within 1.5 eV of the Fermi level it is lowest (0.043) at +0.80 eV."]}, "run_times": {"this_property": ["Our DFT code, r²SCAN single point with density of states, 2 runs (8 atoms, 270 k-points, 1,600-point k-mesh for the density of states): 40 to 41 s each on 16 vCPUs (AMD EPYC).", "Of these, the runs added for the analysis of the shells (methods run: r²SCAN) used 11 vCPU-minutes.", "Of these, the runs added for the analysis of the Fermi level (methods run: r²SCAN) used 11 vCPU-minutes.", "A calculation may also rest on runs that weren't added for it."]}}